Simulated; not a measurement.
{"formula": "Fr3MoF8", "space_group": "I-42m", "property": "electric field gradients and quadrupole couplings", "method": {"name": "r²SCAN+U (U = 2.7 eV on Mo)", "program": "dft", "known_error": "In our tests on 74 crystals, none a known magnet or with a U, 83 quadrupole couplings lay typically 10% from the measured ones, but small ones can be far off, and in four salts with nearly degenerate d orbitals Fe's Mössbauer splittings were mostly 1.6 to 3 times too large."}, "notes": ["The gradients are for atoms at rest. Vzz is the tensor's principal value of largest size. A coupling is the size of eQVzz/h, for the isotope's tabulated quadrupole moment Q (Stone, IAEA, INDC(NDS)-0833, 2021). A site's number counts its element's sites in the structure's order.", "We haven't compared a gradient at Fr1 and Fr2 with measurement, so the known error doesn't cover it.", "The gradients are those of the magnetic state, whose order, uneven filling of the orbitals or slight distortion can give a site a gradient or an asymmetry that the structure's symmetry forbids. Where it makes a site's atoms differ, the largest is given. An NQR line leaves out the hyperfine field of that order, which would split it.", "The values leave out spin–orbit coupling.", "The remaining notes are on the crystal's structure and ground state.", "Nearly all the compounds of Fr from which the hull is built are copies of like elements' compounds, so a missing competing phase is likelier than usual.", "The gap in r²SCAN+U may be too narrow, but a U on Mo or W can also open a gap in a crystal that is really a metal.", "r²SCAN+U can choose the wrong magnetic order, or give one to a crystal that really has none.", "A U can give moments to a compound with one d electron that really has none, as it does the metal SrVO₃, and VO₂, whose ions really pair."], "caution": "The crystal's structure or ground state is in some doubt; see the notes after the results.", "structure": {"cell": {"a": 7.264, "c": 9.186}, "sites": [["Fr", "2a", 0, 0, 0], ["Fr", "4d", 0, 0.5, 0.25], ["Mo", "2b", 0, 0, 0.5], ["F", "8i", 0.1137, 0.1137, 0.3244], ["F", "8i", 0.1879, 0.1879, 0.5649]], "relaxed_in": "r²SCAN+U (U = 2.7 eV on Mo)", "starting_structure": "a guess, made by putting other elements into another crystal's structure, with its cell estimated from like compounds, by learned potentials and a fit to DFT's volumes"}, "values": {"sites": {"Fr1": {"Vzz_1e21_V_per_m2": -19.5, "asymmetry": 0.0}, "Fr2": {"Vzz_1e21_V_per_m2": 34.2, "asymmetry": 0.0}, "Mo": {"Vzz_1e21_V_per_m2": 12.0, "asymmetry": 0.0, "Vzz_axis": "along c", "isotope": "95Mo", "quadrupole_coupling_size_MHz": 6.4, "highest_NQR_line_MHz": 1.92}, "F1": {"Vzz_1e21_V_per_m2": 14.0, "asymmetry": 0.12}, "F2": {"Vzz_1e21_V_per_m2": 12.3, "asymmetry": 0.25}}}, "ground_state": {"method": "r²SCAN+U", "program": "dft", "energy_above_hull_meV_per_atom": 0, "magnetic_order": "ferromagnetic", "kind_of_order_is_decided_in_this_method": false}, "notes_on_the_results": {"notes": ["By Löwdin's projections, Mo's d orbitals hold 3.53 electrons, and dxy + dx²−y² − (dxz + dyz)/2 − dz² is +0.56, with z along the axis of Vzz. These counts move charge from anions to cations, so they compare only between sites with like neighbours, and to about 0.03 electron. A positive imbalance makes Vzz more positive, but uneven p orbitals, which aren't counted, often outweigh it.", "The remaining notes are on the crystal's structure and ground state.", "The magnetic order is undecided, since the lowest states are too close to rank with confidence.", "The gap depends on the order: in r²SCAN+U and on the same k-points, another state, with opposed spins and no net moment, has a gap that is 0.11 eV wider.", "The electrons with a U may settle in several states, and this is the lowest that a search found in this cell."]}, "run_times": {"this_property": ["r²SCAN+U single point with electric field gradients (12 atoms, 192 k-points, spin-polarised): 90 s on 4 vCPUs (Intel Xeon).", "r²SCAN+U single point (12 atoms, 192 k-points, spin-polarised): 2.1 min on 4 vCPUs (Intel Xeon).", "Together these used 14 vCPU-minutes."]}}